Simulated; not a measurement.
{"formula": "BiSb", "space_group": "R-3m", "property": "band gap", "method": {"name": "HSE06, without phonons or spin–orbit coupling, but for the values that name the coupling", "program": "dft", "known_error": "In our tests HSE06 closed several narrow gaps, of up to 0.3 eV, and an optical one of 0.75 eV. A zero can also be false where the real crystal has a lower symmetry."}, "caution": "The crystal's structure or ground state is in some doubt; see the notes after the results.", "structure": {"cell": {"a": 4.42, "c": 23.574}, "sites": [["Bi", "6c", 0, 0, 0.1128], ["Sb", "6c", 0, 0, 0.3798]], "relaxed_in": "r²SCAN+rVV10", "starting_structure": "a calculated one from the Open Quantum Materials Database"}, "values": {"band_gap_eV": 0.0, "band_gap_with_spin_orbit_eV": 0.0}, "ground_state": {"method": "r²SCAN+rVV10", "program": "dft", "energy_above_hull_meV_per_atom": 19, "band_gap_eV": 0.0, "band_gap_with_spin_orbit_eV": 0.0, "magnetic_order": "none"}, "notes_on_the_results": {"notes": ["The valence and conduction bands overlap, by at least 0.35 eV.", "When HSE06 is made self-consistent with spin–orbit coupling, any gap is still under 0.05 eV.", "The remaining notes are on the crystal's structure and ground state.", "The crystal lies 19 meV per atom above another structure of this formula, one from the Materials Project in space group R3m."]}, "run_times": {"this_property": ["HSE06 single point with band energies (4 atoms, 108 k-points, bands at 8 k-points): 16 s on 16 vCPUs (Intel Xeon).", "HSE06+SOC single point with band energies (4 atoms, 108 k-points, bands at 4 k-points): 3.7 min on 16 vCPUs (Intel Xeon).", "Together these used 63 vCPU-minutes."]}}